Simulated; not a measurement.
{"conductor": "MoP (WC type)", "space_group": "P-6m2 (187)", "shape": "a free-standing (10-10) film whose faces are the two unlike sides of one cut, with the upper ending in P", "atoms_in_the_bare_cut's_repeat": "Mo3P3", "cover_on_the_upper_face": "F", "nominal_thickness_nm_at_r²SCAN's_lattice": 0.84, "series": ["The (10-10) films of MoP (WC type) whose faces are the two unlike sides of one cut, with the upper ending in P, with F on the upper face", "Covers on the 0.84 nm (10-10) film of MoP (WC type) whose faces are the two unlike sides of one cut, with the upper ending in P"], "about": "The ballistic conductance counts the channels that are open along the current, with the atoms at rest. It's the most that this perfect periodic structure could pass, with ideal contacts, and isn't a resistivity: a real line conducts far less once it's longer than a mean free path, and roughness can scatter its surface's states most.", "method": "Plane-wave PAW DFT in VASP, in r²SCAN, PBEsol, RPBE and PBEsol+SOC, at 450 eV, with the datasets F, P and Mo_pv, about 13 Å of vacuum and no dipole correction. The structure is r²SCAN's, and in PBEsol and RPBE it's scaled evenly to that method's own bulk volume, without being relaxed again. PBEsol+SOC adds spin–orbit coupling to PBEsol's converged potential, without further self-consistency. The self-consistent run, which gives the work function, has a Gaussian smearing of 0.06 eV, and k-points that span 60 Å or more. In its fixed potential we took the bands and their slopes at 1490 k-points in r²SCAN, on a mesh that is 3 times as fine near the Fermi level. Our own script then continued each level linearly across its cell of that mesh, found the chemical potential at 300 K, and averaged the number of open channels over the electrons' energies. The bulk's values are calculated likewise, along the same direction. The nominal thickness is that of a layer that holds the conductor's atoms at the bulk's mean volume for an atom. The adsorption energy is over the bare film and half of a molecule of F2, at 0 K and with no zero-point energy, so a negative one binds. 1 fΩ m² is 10⁻¹⁵ Ω m², and one quantum is 77.5 µS.", "structure_found_by": "It's a flat cut through the crystal. It keeps r²SCAN's bulk lattice along its plane, in the shortest repeat. PBEsol relaxed all its atoms, both as cut and from a shaken start with no symmetry. The shaken one ended no lower, to within 4 meV, so r²SCAN then relaxed the other. Longer repeats and other packings weren't searched, so it needn't be the lowest form, and a real film might reconstruct or break up. One F atom in each repeat was then set on the upper face at 6 places in turn, and the whole film was shaken and relaxed in PBEsol. Those ended up to 1.24 eV apart, and r²SCAN relaxed the lowest, in any symmetry that it nearly had and that cost it no energy. Other coverages, other orders and starts beneath the face weren't tried. The cover has one atom in each repeat of the bare film, or 9.7 per nm². It's perfectly ordered, so it changes the bands but scatters nothing. Its atoms lie 3.2 Å apart, in rows that are 3.2 Å apart and run at 0° to [0001] and 90° to [1-210]. r²SCAN's relaxation has 0.1 eV of smearing, and k-points that span 40 Å or more. With those it also tried a start with parallel moments and one with mixed signs. No moment of 0.1 μB stayed that lowers the cell by 3 meV, so the final runs start with no spin.", "tests": "Our sums gave free electrons' exact conductance within 1% in one, two and three dimensions, but they can miscount at a node or a small gap, usually upwards, unless the mesh there is very fine. Several metals' bulk conductances are within about 1% of those that a second code, our DFT code, gave by another method, and CoSi's and CuAl2's within 3%. A finer mesh moved most tested bulks' by at most about 1%. In seven films, of Cu, Ru, Mo, NiAl, MoP, CoSi and NbAs, a cutoff of 600 eV, 5 Å more vacuum, denser k-points or a finer mesh for the bands moved r²SCAN's conductance by at most 1.1%, its excess energy by 0.4% and its work function by 0.03 eV (0.7%). ", "lab_check": "The conductance hasn't been checked against measurements. The work functions missed our check, on 24 clean faces of ten elements, in films of 1.5 nm or more, against Derry, Kern and Worth's recommended values (as arXiv:1902.07811 quotes them). On average r²SCAN's were 0.28 eV (5.9%) off, PBEsol's 0.20 eV (4.2%) and RPBE's 0.41 eV (8.7%), mostly too low, where our mark was 5%. Their changes between faces were 38 to 43% off, against a mark of 35%, though about 89% had the right sign.", "results": {"r²SCAN": {"ballistic_conductance_along": {"[0001]": {"in_quanta_of_2e2_over_h_per_nm_of_width": 7.86, "per_area_of_the_cross_section_per_fOhm_m2": 0.724, "the_bulk's_per_fOhm_m2": 0.734, "over_the_bulk's": 0.986, "over_the_bare_film's": 0.971, "quanta_with_the_chemical_potential_shifted_by_eV": {"-0.2": 7.29, "-0.1": 8.27, "+0.1": 6.98, "+0.2": 5.62}, "conductivity_over_the_bulk's_if_all_states_had_one_lifetime": 0.531}, "[1-210]": {"in_quanta_of_2e2_over_h_per_nm_of_width": 7.25, "per_area_of_the_cross_section_per_fOhm_m2": 0.668, "the_bulk's_per_fOhm_m2": 0.6, "over_the_bulk's": 1.11, "over_the_bare_film's": 0.953, "quanta_with_the_chemical_potential_shifted_by_eV": {"-0.2": 6.2, "-0.1": 6.52, "+0.1": 7.59, "+0.2": 6.65}, "conductivity_over_the_bulk's_if_all_states_had_one_lifetime": 0.695}}, "density_of_states_at_the_chemical_potential_per_eV_and_atom_of_the_conductor": 0.668, "the_bulk's_density_of_states": 0.369, "mean_of_the_two_faces'_work_functions_eV": 5.03, "adsorption_energy_eV_per_atom": -3.36}, "PBEsol": {"lengths_scaled_by": 0.993, "ballistic_conductance_along": {"[0001]": {"in_quanta_of_2e2_over_h_per_nm_of_width": 8.47, "per_area_of_the_cross_section_per_fOhm_m2": 0.786, "the_bulk's_per_fOhm_m2": 0.758, "over_the_bulk's": 1.04, "over_the_bare_film's": 0.963, "quanta_with_the_chemical_potential_shifted_by_eV": {"-0.2": 7.42, "-0.1": 8.45, "+0.1": 7.39, "+0.2": 6.03}, "conductivity_over_the_bulk's_if_all_states_had_one_lifetime": 0.585}, "[1-210]": {"in_quanta_of_2e2_over_h_per_nm_of_width": 7.69, "per_area_of_the_cross_section_per_fOhm_m2": 0.713, "the_bulk's_per_fOhm_m2": 0.628, "over_the_bulk's": 1.14, "over_the_bare_film's": 0.974, "quanta_with_the_chemical_potential_shifted_by_eV": {"-0.2": 6.64, "-0.1": 6.91, "+0.1": 8.02, "+0.2": 7.01}, "conductivity_over_the_bulk's_if_all_states_had_one_lifetime": 0.729}}, "density_of_states_at_the_chemical_potential_per_eV_and_atom_of_the_conductor": 0.686, "the_bulk's_density_of_states": 0.384, "mean_of_the_two_faces'_work_functions_eV": 5.09, "adsorption_energy_eV_per_atom": -3.3}, "RPBE": {"lengths_scaled_by": 1.0061, "ballistic_conductance_along": {"[0001]": {"in_quanta_of_2e2_over_h_per_nm_of_width": 8.12, "per_area_of_the_cross_section_per_fOhm_m2": 0.744, "the_bulk's_per_fOhm_m2": 0.737, "over_the_bulk's": 1.01, "over_the_bare_film's": 0.971, "quanta_with_the_chemical_potential_shifted_by_eV": {"-0.2": 6.92, "-0.1": 8.3, "+0.1": 7.1, "+0.2": 5.7}, "conductivity_over_the_bulk's_if_all_states_had_one_lifetime": 0.559}, "[1-210]": {"in_quanta_of_2e2_over_h_per_nm_of_width": 7.46, "per_area_of_the_cross_section_per_fOhm_m2": 0.684, "the_bulk's_per_fOhm_m2": 0.604, "over_the_bulk's": 1.13, "over_the_bare_film's": 0.984, "quanta_with_the_chemical_potential_shifted_by_eV": {"-0.2": 6.33, "-0.1": 6.71, "+0.1": 7.73, "+0.2": 6.69}, "conductivity_over_the_bulk's_if_all_states_had_one_lifetime": 0.731}}, "density_of_states_at_the_chemical_potential_per_eV_and_atom_of_the_conductor": 0.726, "the_bulk's_density_of_states": 0.408, "mean_of_the_two_faces'_work_functions_eV": 4.88, "adsorption_energy_eV_per_atom": -2.99}, "PBEsol+SOC": {"lengths_scaled_by": 0.993, "ballistic_conductance_along": {"[0001]": {"in_quanta_of_2e2_over_h_per_nm_of_width": 8.43, "per_area_of_the_cross_section_per_fOhm_m2": 0.782, "the_bulk's_per_fOhm_m2": 0.757, "over_the_bulk's": 1.03, "over_the_bare_film's": 0.974, "quanta_with_the_chemical_potential_shifted_by_eV": {"-0.2": 7.35, "-0.1": 8.37, "+0.1": 7.3, "+0.2": 6.05}, "conductivity_over_the_bulk's_if_all_states_had_one_lifetime": 0.582}, "[1-210]": {"in_quanta_of_2e2_over_h_per_nm_of_width": 7.65, "per_area_of_the_cross_section_per_fOhm_m2": 0.71, "the_bulk's_per_fOhm_m2": 0.627, "over_the_bulk's": 1.13, "over_the_bare_film's": 0.977, "quanta_with_the_chemical_potential_shifted_by_eV": {"-0.2": 6.58, "-0.1": 6.86, "+0.1": 7.88, "+0.2": 6.98}, "conductivity_over_the_bulk's_if_all_states_had_one_lifetime": 0.715}}, "density_of_states_at_the_chemical_potential_per_eV_and_atom_of_the_conductor": 0.687, "the_bulk's_density_of_states": 0.385}}, "agreement_on_the_conductance_per_area": {"[0001]": {"range_across_methods_as_percent_of_their_mean": 8, "it_is": "within 3% of the bulk's in at least one method"}, "[1-210]": {"range_across_methods_as_percent_of_their_mean": 7, "it_is": "above the bulk's in every method"}}, "inside_the_film": {"about": "In r²SCAN. The shares of the conductance along [0001] weigh each state by its projections on the atoms' spheres, which favour d orbitals.", "layers": 6, "spacings_of_the_top_layers_in_the_bulk_and_here_A": [[0.934, 1.028], [1.868, 1.869], [0.934, 0.951]], "the_cover": {"atoms_per_nm2": 9.7, "height_over_the_conductor's_highest_atom_A": 1.59, "bonds_within_1.25_times_its_shortest_A": {"P": [1.59]}, "percent_of_the_conductance": 1.0}, "percent_of_the_conductance_by_layer_from_the_top": [["P", 1.5], ["Mo", 37.6], ["P", 2.1], ["Mo", 16.1], ["P", 2.2], ["Mo", 39.5]]}, "structure_in_r²SCAN": {"repeat_A": [[3.1801, 0.0, 0.0], [0.0, 3.2359, 0.0]], "currents'_directions": {"[0001]": [1.0, 0.0, 0.0], "[1-210]": [0.0, -1.0, 0.0]}, "atoms_A": [["Mo", 3.071, 0.007, 7.612], ["P", 1.481, -1.611, 8.249], ["Mo", 3.071, -1.611, 10.157], ["P", 1.481, 0.007, 11.109], ["Mo", 3.071, 0.007, 12.977], ["P", 1.481, -1.611, 14.005], ["F", 1.481, 1.625, 15.6]]}, "run_times": ["r²SCAN relaxation of a bulk crystal, in VASP, 2 runs (2 atoms): 23 to 80 s each on 16 vCPUs (AMD EPYC).", "r²SCAN bands of a bulk crystal, in VASP (2 atoms): 307 s on 16 vCPUs (AMD EPYC).", "PBEsol relaxation of a bulk crystal, in VASP, 2 runs (2 atoms): 12 to 25 s each on 16 vCPUs (AMD EPYC).", "PBEsol bands of a bulk crystal, in VASP (2 atoms): 85 s on 16 vCPUs (Intel Xeon).", "RPBE relaxation of a bulk crystal, in VASP, 2 runs (2 atoms): 9 to 28 s each on 16 vCPUs (AMD EPYC).", "RPBE bands of a bulk crystal, in VASP (2 atoms): 112 s on 16 vCPUs (AMD EPYC).", "PBEsol bands with spin–orbit coupling of a bulk crystal, in VASP (2 atoms): 344 s on 16 vCPUs (AMD EPYC).", "PBEsol relaxation of a film, in VASP, 9 runs (6 to 7 atoms): 34 to 963 s each on 16 vCPUs (AMD EPYC, Intel Xeon).", "r²SCAN relaxation of a film, in VASP, 2 runs (6 to 7 atoms): 320 to 395 s each on 16 vCPUs (AMD EPYC).", "r²SCAN single point of a film, in VASP, 5 runs (6 to 7 atoms): 205 to 557 s each on 16 vCPUs (AMD EPYC, Intel Xeon).", "r²SCAN bands of a film, in VASP, 2 runs (6 to 7 atoms): 2,106 to 2,144 s each on 16 vCPUs (AMD EPYC).", "r²SCAN single point of a bulk crystal, in VASP (2 atoms): 281 s on 16 vCPUs (Intel Xeon).", "PBEsol bands of a film, in VASP, 2 runs (6 to 7 atoms): 828 to 1,419 s each on 16 vCPUs (AMD EPYC).", "PBEsol single point of a bulk crystal, in VASP (2 atoms): 63 s on 16 vCPUs (Intel Xeon).", "RPBE bands of a film, in VASP, 2 runs (6 to 7 atoms): 1,060 to 1,335 s each on 16 vCPUs (AMD EPYC).", "RPBE single point of a bulk crystal, in VASP (2 atoms): 49 s on 16 vCPUs (Intel Xeon).", "PBEsol bands with spin–orbit coupling of a film, in VASP, 2 runs (6 to 7 atoms): 5,156 to 5,940 s each on 16 vCPUs (AMD EPYC, Intel Xeon).", "r²SCAN relaxation of a molecule, in VASP, 2 runs (2 atoms): 22 to 31 s each on 16 vCPUs (AMD EPYC).", "r²SCAN single point of a molecule, in VASP (2 atoms): 42 s on 16 vCPUs (AMD EPYC).", "PBEsol single point of a film, in VASP (6 atoms): 73 s on 16 vCPUs (Intel Xeon).", "PBEsol relaxation of a molecule, in VASP, 2 runs (2 atoms): 6 to 47 s each on 16 vCPUs (AMD EPYC).", "PBEsol single point of a molecule, in VASP (2 atoms): 12 s on 16 vCPUs (AMD EPYC).", "RPBE single point of a film, in VASP (6 atoms): 118 s on 16 vCPUs (AMD EPYC).", "RPBE relaxation of a molecule, in VASP, 2 runs (2 atoms): 8 to 17 s each on 16 vCPUs (AMD EPYC).", "RPBE single point of a molecule, in VASP (2 atoms): 12 s on 16 vCPUs (AMD EPYC)."]}